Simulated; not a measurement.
{"formula": "LaCeOs2As2O2", "space_group": "P4mm", "property": "band gap", "method": {"name": "HSE06, without phonons or spin–orbit coupling", "program": "dft", "known_error": "In our tests HSE06 left no gap in two magnets that are measured to have one of about 1 eV or more."}, "notes": ["The calculation keeps the crystal's symmetry, so it could miss a gap that needs orbitals or charges to order, or atoms to pair.", "The remaining notes are on the crystal's structure and ground state.", "r²SCAN leaves the 4f electron of trivalent Ce at the Fermi level, which can make an insulator a metal. A partly filled 4f shell has several states in r²SCAN, and a calculation can end in one that is up to 0.1 eV per atom above the lowest.", "r²SCAN can give a metal moments that are too large, or that the real one lacks, and can choose the wrong order."], "caution": "The crystal's structure or ground state is in some doubt; see the notes after the results.", "structure": {"cell": {"a": 4.113, "c": 8.386}, "sites": [["La", "1a", 0, 0, 0], ["Ce", "1b", 0.5, 0.5, 0.284], ["Os", "2c", 0.5, 0, 0.6398], ["As", "1a", 0, 0, 0.484], ["As", "1b", 0.5, 0.5, 0.7967], ["O", "2c", 0.5, 0, 0.1483]], "relaxed_in": "r²SCAN", "starting_structure": "a calculated one from the Open Quantum Materials Database"}, "values": {"band_gap_eV": 0.0, "sizes_of_the_largest_moments_within_atomic_spheres_μB": {"Ce": 0.92}}, "ground_state": {"method": "r²SCAN", "program": "dft", "energy_above_hull_meV_per_atom": 57, "band_gap_eV": 0.0, "band_gap_with_spin_orbit_eV": 0.0, "magnetic_order": "antiferromagnetic", "kind_of_order_is_decided_in_this_method": false}, "notes_on_the_results": {"notes": ["The remaining notes are on the crystal's structure and ground state.", "The magnetic order is undecided, since the lowest states are too close to rank with confidence."]}, "run_times": {"this_property": ["HSE06 single point with band energies (16 atoms, 72 k-points, bands at 4 k-points, spin-polarised): 25 min on 16 vCPUs (Intel Xeon).", "HSE06 single point with band energies (16 atoms, 72 k-points, bands at 4 k-points, spin-polarised): 8.0 min on 32 vCPUs (Intel Xeon).", "PBEsol+U single point, 2 runs (16 atoms, 8 k-points, spin-polarised): 21 to 32 s each on 4 vCPUs (Intel Xeon).", "PBEsol+U search for the lowest filling of the orbitals (16 atoms, 8 k-points, spin-polarised, light settings): 3.9 min on 4 vCPUs (Intel Xeon).", "Together these used 11 vCPU-hours."]}}